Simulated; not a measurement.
{"material": "amorphous SiO₂/largely crystalline HfO₂ with an oxide layer of 75% B and 25% Tm", "family": "dipole layers between amorphous silica and largely crystalline hafnia", "design": {"dopant": "Tm", "codopant": "B", "share": 75}, "added_cations_1e14_per_cm2": {"B": 5.44, "Tm": 1.81}, "method": "Learned potentials made this structure. NEP89 quenched the two films, and PET-MAD relaxed them, and then, with every mass set to 25 u, melted the middle of the stack at 5000 K, held it at 3200 K for 4.5 ps, cooled it to 1400 K in 9 ps and then to 100 K, and relaxed it. r²SCAN in our DFT code at 500 eV (PAW, Γ point, dipole correction) then relaxed it for up to 12 steps, towards 0.12 eV/Å. Atoms tagged 0 stayed where the potentials put them, and those tagged 2 moved as one body. The undoped stacks' and crystalline oxides' values were calculated beforehand in our DFT code, with the same PAW files. A threshold shift is the vacuum step of a blank, which is the same stack with a layer of HfO₂, less this stack's. The learned potential is poor for open 4f shells, so it melted Lu in place of Tm, and only the DFT relaxation tells the two apart. There Tm is trivalent, with its 4f electrons held in the core, so their levels are left out of the gap.", "check_against_measurements": "This method missed its check: for six elements, differences between mean shifts were 0.32 V off, where 0.25 was allowed and predicting no change gives 0.44. That supports a large change's direction, and not its size. The other quantities are unchecked. No measured shift was compared for B. No measured shift was compared for Tm.", "limits": "There is no silicon channel, gate metal or fixed charge, and the layer was put at the interface by hand. The potentials have no explicit long-range electrostatics. PET-MAD's energies favour large dipoles more than r²SCAN's do, so it probably exaggerates differences between layers. The slab's free faces can set its gap. The melt's height is fixed by an assumed volume for each oxide, which the added thickness mostly repeats.", "note": "This is one small glass. Its step scatters from glass to glass by 0.6 to 1.2 V, depending on the layer, so only the mean of many is a prediction. A state's shares are as our DFT code divides it among the atoms, and another division would give other shares.", "caution": "Some of these results are doubtful; see the notes after them.", "zero_of_the_shifts": "The blank only adds HfO₂ to HfO₂, which should shift nothing, yet its vacuum step lies 0.26 ± 0.05 V from that of the stack with no layer, for an unknown cause. So the zero of these shifts is unsure by about that much, and those from the blank were mostly more negative than the measured ones. This layer's mean shift is negative from the blank and positive from the stack with no layer, so the calculation doesn't show which way it moves a threshold.", "threshold_shift_of_all_cells_V": {"mean": -0.228, "standard_error": 0.086, "cells": 127, "mean_from_the_stack_with_no_layer": 0.036}, "r2SCAN": {"vacuum_step_hafnia_less_silica_eV": -2.066, "slab_gap_eV": 3.702, "highest_filled_state_shares": {"Si": 0.01, "O": 0.94, "Hf": 0.01, "Tm": 0.01, "B": 0.03}, "lowest_empty_state_shares": {"Si": 0.0, "O": 0.39, "Hf": 0.61, "Tm": 0.0, "B": 0.0}, "threshold_shift_V": 0.149, "largest_force_left_eV_per_angstrom": 0.458, "dopants": {"B": {"effective_coordination_number": 3.12, "oxygen_bond_angstrom": 1.385, "share_of_its_oxygens_on_Si": 0.39, "share_of_its_oxygens_on_Hf": 0.44}, "Tm": {"effective_coordination_number": 5.36, "oxygen_bond_angstrom": 2.277, "share_of_its_oxygens_on_Si": 0.33, "share_of_its_oxygens_on_Hf": 0.67}}, "Si_O_Si_bridges": 40, "oxygens_on_one_Si": 16, "O_O_bonds": 0}, "structure_from_the_learned_potentials": {"cell_angstrom": [10.5, 10.5, 29.0], "elements": "Si Si O O Si O Si O O O O O Si O O O Si O O O O Si O O Si O O O O O Si O O O O O O Si O O Si O O O Si O O O O O O Si O Si O O O Si O Si Si O Si Si Si Si Si O Si O Si O O O O Hf O Hf O O Hf O O Hf Hf Hf O Hf Hf O Hf O O O O O O O O Hf Hf O O O Hf Hf O Hf O O O O O Hf O O Hf Hf O O O Hf O O O O O Hf O O O Hf Hf O O O O Hf Hf Hf O O O O O Tm O B O O B B O B Tm O O O O B O B O O", "tags": "11101100101010010100111100111001100011101110011100100000011110100000011022212222111112112111122221212221221222112112221111211121112221221121212111111111111111111111", "positions_angstrom": [[9.394, 6.644, 11.613], [10.348, 3.791, 11.717], [7.892, 5.988, 11.547], [8.092, 8.083, 7.88], [0.17, 2.582, 9.174], [7.402, 8.713, 11.63], [3.524, 4.917, 7.906], [3.116, 3.634, 6.961], [8.876, 3.041, 11.586], [4.098, 6.416, 5.414], [0.631, 3.117, 12.912], [0.769, 2.7, 5.985], [7.838, 9.712, 12.857], [2.774, 8.664, 6.384], [2.64, 6.227, 7.547], [7.641, 1.503, 9.82], [5.498, 5.743, 6.046], [2.209, 1.913, 15.204], [1.29, 6.825, 5.458], [4.812, 10.078, 5.978], [3.395, 8.152, 10.148], [4.278, 4.698, 10.709], [0.478, 3.746, 10.223], [3.418, 0.497, 10.754], [6.309, 0.128, 6.172], [5.06, 5.32, 7.553], [5.318, 1.494, 14.992], [3.806, 6.085, 11.435], [3.34, 4.567, 9.424], [6.863, 2.955, 7.615], [2.055, 2.389, 6.941], [5.228, 1.945, 9.57], [3.201, 8.127, 12.427], [10.346, 6.828, 7.799], [1.585, 2.335, 8.499], [8.13, 5.674, 8.893], [8.689, 9.231, 14.165], [8.774, 1.554, 10.945], [3.998, 3.28, 11.452], [6.619, 6.899, 5.99], [0.112, 4.348, 18.516], [10.126, 1.314, 10.049], [6.328, 7.366, 9.996], [3.594, 10.123, 8.413], [2.75, 7.057, 6.153], [6.422, 9.947, 13.64], [5.865, 4.808, 10.33], [3.909, 9.95, 14.218], [6.418, 1.572, 5.413], [9.166, 7.465, 5.558], [8.528, 0.485, 12.134], [3.431, 10.082, 6.807], [10.021, 4.987, 6.048], [7.791, 7.989, 6.273], [2.642, 0.963, 6.443], [6.151, 4.342, 5.439], [6.517, 0.387, 7.757], [3.138, 8.495, 13.966], [9.571, 7.444, 10.187], [3.955, 9.687, 9.917], [4.445, 1.764, 11.006], [9.66, 3.036, 7.968], [7.045, 5.895, 10.168], [9.029, 7.041, 8.719], [10.364, 6.546, 6.188], [6.956, 3.012, 5.982], [6.589, 1.735, 8.643], [8.534, 3.008, 5.586], [9.867, 3.431, 6.393], [5.993, 9.662, 18.522], [5.171, 0.446, 13.767], [7.341, 9.453, 5.72], [5.924, 7.461, 23.581], [8.316, 9.21, 21.574], [3.116, 0.46, 23.528], [2.515, 6.074, 16.118], [5.594, 2.211, 21.77], [9.733, 0.457, 22.059], [5.923, 0.461, 23.581], [3.066, 9.211, 21.572], [5.101, 7.921, 17.886], [7.104, 0.42, 16.115], [9.793, 4.072, 19.926], [0.034, 0.978, 18.283], [7.602, 2.125, 19.552], [7.067, 9.21, 23.158], [9.544, 5.546, 18.002], [3.637, 2.134, 19.168], [4.482, 7.46, 22.054], [0.352, 0.286, 16.498], [7.75, 9.102, 19.586], [1.63, 7.417, 19.488], [7.063, 4.035, 19.521], [5.594, 5.71, 21.769], [3.066, 2.212, 21.572], [0.674, 0.457, 23.584], [3.066, 5.714, 21.572], [0.852, 5.776, 14.827], [8.364, 3.961, 23.533], [8.094, 5.677, 19.492], [1.819, 5.708, 23.159], [5.923, 3.962, 23.583], [0.344, 9.209, 21.771], [1.309, 7.551, 16.67], [7.068, 5.71, 23.16], [1.819, 2.208, 23.159], [3.426, 2.142, 17.191], [7.068, 2.209, 23.16], [0.674, 3.958, 23.587], [3.114, 3.96, 23.527], [4.206, 7.585, 19.882], [8.727, 9.232, 17.892], [8.315, 2.211, 21.575], [0.056, 7.63, 14.647], [6.839, 7.231, 19.046], [3.115, 7.461, 23.53], [9.731, 7.458, 22.06], [4.482, 3.961, 22.055], [3.452, 9.213, 17.67], [9.289, 7.5, 19.907], [6.762, 0.359, 20.255], [10.382, 7.765, 18.076], [0.343, 5.708, 21.772], [4.31, 0.25, 19.923], [9.307, 7.634, 16.162], [5.674, 1.671, 18.722], [0.343, 2.209, 21.774], [2.52, 9.3, 19.472], [1.538, 5.124, 18.34], [9.271, 0.59, 19.891], [0.675, 7.458, 23.584], [1.82, 9.207, 23.158], [9.731, 3.958, 22.06], [3.92, 6.234, 17.636], [8.364, 7.461, 23.534], [8.365, 0.459, 23.532], [3.565, 7.264, 14.91], [3.014, 5.905, 19.468], [4.483, 0.462, 22.056], [7.799, 9.097, 16.02], [5.594, 9.211, 21.768], [6.227, 7.989, 16.279], [8.315, 5.712, 21.574], [3.908, 4.008, 19.846], [5.54, 9.561, 10.364], [0.624, 3.495, 14.892], [6.967, 2.758, 16.172], [6.432, 8.558, 10.664], [5.156, 1.259, 12.382], [10.323, 5.377, 11.922], [8.322, 2.65, 16.517], [3.465, 7.406, 11.302], [1.637, 8.97, 14.436], [5.658, 0.328, 19.302], [2.298, 10.434, 16.067], [8.583, 2.041, 17.786], [1.966, 0.947, 19.178], [9.269, 3.082, 15.709], [0.659, 9.482, 18.716], [6.447, 1.558, 15.799], [9.855, 7.596, 12.798], [2.85, 2.719, 16.099], [0.491, 2.946, 17.848], [2.674, 4.064, 15.894]]}, "structure_after_r2SCAN": {"cell_angstrom": [10.5, 10.5, 29.0], "elements": "Si Si O O Si O Si O O O O O Si O O O Si O O O O Si O O Si O O O O O Si O O O O O O Si O O Si O O O Si O O O O O O Si O Si O O O Si O Si Si O Si Si Si Si Si O Si O Si O O O O Hf O Hf O O Hf O O Hf Hf Hf O Hf Hf O Hf O O O O O O O O Hf Hf O O O Hf Hf O Hf O O O O O Hf O O Hf Hf O O O Hf O O O O O Hf O O O Hf Hf O O O O Hf Hf Hf O O O O O Tm O B O O B B O B Tm O O O O B O B O O", "tags": "11101100101010010100111100111001100011101110011100100000011110100000011022212222111112112111122221212221221222112112221111211121112221221121212111111111111111111111", "positions_angstrom": [[9.377, 6.699, 11.621], [10.424, 3.891, 11.771], [7.902, 5.994, 11.559], [8.092, 8.083, 7.88], [0.187, 2.614, 9.182], [7.297, 8.795, 11.719], [3.524, 4.917, 7.906], [3.116, 3.634, 6.961], [8.953, 3.137, 11.598], [4.098, 6.416, 5.414], [0.644, 3.344, 13.071], [0.769, 2.7, 5.985], [7.801, 9.878, 12.816], [2.774, 8.664, 6.384], [2.64, 6.227, 7.547], [7.623, 1.64, 9.838], [5.498, 5.743, 6.046], [2.557, 2.523, 15.547], [1.29, 6.825, 5.458], [4.812, 10.078, 5.978], [3.361, 8.214, 10.197], [4.254, 4.786, 10.729], [0.566, 3.712, 10.283], [3.446, 0.549, 10.785], [6.309, 0.128, 6.172], [5.06, 5.32, 7.553], [5.479, 1.932, 14.86], [3.804, 6.172, 11.492], [3.324, 4.641, 9.439], [6.863, 2.955, 7.615], [2.055, 2.389, 6.941], [5.193, 1.974, 9.497], [3.446, 8.301, 12.479], [10.346, 6.828, 7.799], [1.585, 2.335, 8.499], [8.13, 5.674, 8.893], [8.771, 9.529, 14.081], [8.787, 1.678, 10.922], [3.986, 3.34, 11.434], [6.619, 6.899, 5.99], [0.114, 5.422, 18.484], [10.111, 1.349, 10.031], [6.36, 7.406, 10.019], [3.594, 10.123, 8.413], [2.75, 7.057, 6.153], [6.489, 10.218, 13.761], [5.84, 4.873, 10.351], [3.894, 10.453, 14.095], [6.418, 1.572, 5.413], [9.166, 7.465, 5.558], [8.484, 0.6, 12.066], [3.431, 10.082, 6.807], [10.021, 4.987, 6.048], [7.791, 7.989, 6.273], [2.642, 0.963, 6.443], [6.151, 4.342, 5.439], [6.517, 0.387, 7.757], [3.13, 8.996, 13.871], [9.508, 7.51, 10.191], [3.947, 9.731, 9.926], [4.46, 1.847, 10.951], [9.66, 3.036, 7.968], [7.053, 5.92, 10.18], [9.029, 7.041, 8.719], [10.364, 6.546, 6.188], [6.956, 3.012, 5.982], [6.589, 1.735, 8.643], [8.534, 3.008, 5.586], [9.867, 3.431, 6.393], [6.04, 10.784, 18.491], [5.265, 0.797, 13.733], [7.341, 9.453, 5.72], [5.887, 8.611, 23.58], [8.28, 10.36, 21.573], [3.08, 1.61, 23.527], [2.472, 6.794, 16.198], [5.558, 3.361, 21.769], [9.697, 1.607, 22.058], [5.887, 1.611, 23.58], [3.03, 10.362, 21.57], [5.129, 8.964, 17.923], [7.61, 1.325, 15.716], [9.863, 5.13, 19.913], [0.031, 2.067, 18.138], [7.603, 3.25, 19.535], [7.031, 10.36, 23.157], [9.58, 6.642, 18.034], [3.676, 3.278, 19.216], [4.445, 8.611, 22.053], [0.273, 1.637, 16.239], [7.831, 10.276, 19.526], [1.62, 8.578, 19.439], [7.106, 5.173, 19.524], [5.558, 6.86, 21.768], [3.029, 3.362, 21.571], [0.638, 1.607, 23.583], [3.029, 6.864, 21.571], [0.754, 6.393, 15.072], [8.328, 5.111, 23.532], [8.106, 6.824, 19.491], [1.783, 6.858, 23.158], [5.887, 5.112, 23.582], [0.308, 10.359, 21.77], [1.336, 8.523, 16.564], [7.032, 6.86, 23.158], [1.783, 3.358, 23.158], [3.694, 3.57, 17.352], [7.032, 3.359, 23.158], [0.637, 5.108, 23.586], [3.078, 5.11, 23.526], [4.176, 8.729, 19.893], [8.81, 10.288, 17.8], [8.279, 3.362, 21.574], [-0.013, 8.164, 14.598], [6.86, 8.354, 19.093], [3.079, 8.611, 23.529], [9.695, 8.608, 22.058], [4.446, 5.111, 22.054], [3.51, 10.237, 17.642], [9.329, 8.659, 19.888], [6.798, 1.465, 20.272], [10.424, 8.804, 18.003], [0.307, 6.858, 21.771], [4.339, 1.345, 19.915], [9.346, 8.475, 16.234], [5.716, 2.794, 18.772], [0.307, 3.359, 21.773], [2.572, 10.438, 19.405], [1.569, 6.169, 18.312], [9.322, 1.637, 19.828], [0.639, 8.608, 23.583], [1.784, 10.357, 23.157], [9.695, 5.108, 22.059], [3.921, 7.279, 17.688], [8.328, 8.611, 23.533], [8.329, 1.609, 23.531], [3.543, 7.941, 15.017], [3.009, 7.029, 19.48], [4.447, 1.612, 22.055], [7.864, 9.881, 15.911], [5.558, 10.361, 21.767], [6.236, 8.929, 16.33], [8.279, 6.862, 21.573], [3.928, 5.166, 19.919], [5.537, 9.594, 10.319], [0.672, 3.903, 15.082], [6.869, 3.512, 16.052], [6.41, 8.6, 10.678], [5.341, 1.404, 12.252], [10.404, 5.496, 11.837], [8.222, 3.61, 16.43], [3.525, 7.508, 11.365], [1.58, 9.47, 14.148], [5.7, 1.433, 19.308], [2.039, 10.933, 16.041], [8.534, 3.09, 17.756], [1.979, 2.071, 19.137], [9.154, 4.126, 15.671], [0.888, 10.608, 18.195], [6.641, 2.267, 15.552], [9.732, 7.664, 12.834], [3.081, 3.602, 16.158], [0.468, 4.039, 17.735], [2.722, 4.845, 15.658]]}, "notes_on_the_results": {"known_limit": "Where our DFT code holds a lanthanide's 4f shell in the core, it uses pslibrary's PAW files with an added f projector. That projector was set by agreement with VASP, so a repeat in VASP isn't wholly independent. "}, "run_times": ["melt and quench of 2 cells with the learned potential PET-MAD, 64 runs (164 atoms): 2,099 to 4,952 s each on 4 vCPUs (AMD EPYC, Intel Xeon).", "r²SCAN relaxation in our DFT code, 128 runs (164 atoms): 104 to 811 s each on 16 vCPUs (AMD EPYC, Intel Xeon).", "HSE06 single point in our DFT code, 4 runs (164 atoms): 453 to 1,046 s each on 16 vCPUs (AMD EPYC, Intel Xeon)."]}